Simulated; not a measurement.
{"formula": "LaRu2As2", "space_group": "I4/mmm", "property": "dilute substitutional solute", "of": {"solute": "Al"}, "method": {"name": "r²SCAN supercell, relaxed in a fixed cell and corrected for its strain", "program": "dft", "known_error": "In pure non-magnetic metals, plain r²SCAN missed 22 measured heats of solution by 0.13 eV on average and up to 0.5, 32 changes of volume by 0.6 Å³ and up to 3.8, with transition metals' the worst, and 18 bindings with a vacancy by 0.07 eV and up to 0.2, and all three heats at saturation were 0.3 to 0.7 eV too high; no compound was checked."}, "notes": ["One atom of Al took the place of one of As or La or Ru in a supercell of 50 atoms that repeats every 9.3 Å, and the atoms were relaxed in the fixed cell. Each of three unlike sites was calculated."], "caution": "Some of these results are doubtful; see the notes after them.", "structure": {"cell": {"a": 4.175, "c": 10.941}, "sites": [["La", "2a", 0, 0, 0], ["Ru", "4d", 0, 0.5, 0.25], ["As", "4e", 0, 0, 0.362]], "relaxed_in": "r²SCAN", "starting_structure": "a calculated one from the Materials Project"}, "values": {"replaces": "As", "heat_of_solution_from_its_element_eV": -0.48, "chemical_potential_of_the_replaced_atom_for_that_heat_from_its_element_eV": -0.68, "heat_of_solution_at_saturation_eV": 0.95, "change_of_volume_Å3_per_solute_atom": -0.1}, "ground_state": {"method": "r²SCAN", "program": "dft", "energy_above_hull_meV_per_atom": 8, "magnetic_order": "none"}, "notes_on_the_results": {"notes": ["Its heat of solution on As is −0.48 eV, counted from fcc Al (space group Fm-3m), so dissolving it gives off heat. That is for the growth of the host that favours the solute most, with a chemical potential, counted from the element at 0 K, of −0.68 eV for As, in equilibrium with elemental Ru and solid RuAs₂ from the Materials Project. The heat would be 0.79 eV on La and 1.30 eV on Ru, in the growth that favours each. At saturation the heat on As is 0.95 eV, with chemical potentials, counted from the elements at 0 K, of −1.44 eV for Al and −0.68 eV for As, in equilibrium with elemental Ru, solid RuAs₂ from the Materials Project and solid Ru₆Al₅As from Alexandria. That heat depends on how stable solid Ru₆Al₅As really is, for which only a predicted structure was used. The higher the heat at saturation, the less dissolves.", "With the Al on As, relaxing moves the nearest atoms: 4 Ru by under 0.01 Å. The Al ends 0.04 Å off the site, and as nearest neighbours has 4 Ru at 2.45 Å and 1 As at 2.73 Å. By the cell's stress and the host's bulk modulus, each atom of Al would hardly change the crystal's volume, by −0.1 Å³. This state has no moments, and no run started with one on the solute.", "On La the Al would change the volume by −1.8 Å³, ends 1.08 Å off the site, and has 4 Ru at 2.53 Å and 1 As at 2.84 Å. On Ru it would change the volume by +0.1 Å³, and has 4 As at 2.49 Å and 4 Ru at 2.88 to 2.92 Å.", "No site between the atoms was calculated. Each cell was relaxed again after the Al had been pushed 0.3 Å off its place, so that no symmetry could hold it. That lowered the cell's energy by 0.60 eV for the lone Al on La, and the results above are for that form. A lower form may still have been missed. Zero-point motion and the entropy of vibrations are left out."]}, "run_times": {"this_property": ["Choice of a supercell: 3 s on 16 vCPUs (AMD EPYC).", "r²SCAN single point, 14 runs: from 28 s (5 atoms, 1,680 k-points) to 7.4 min (50 atoms, 168 k-points) on 16 vCPUs (Intel Xeon), summing to 45 min.", "r²SCAN relaxation in a fixed cell, 10 runs (50 atoms, 18 k-points): from 43 s (5 steps) to 4.1 min (17 steps) on 16 vCPUs, summing to 20 min.", "Together these used 17 vCPU-hours.", "Its runs, timed or not, include those on the perfect crystal, but not any shared ones behind its elements' energies and its competing phases."]}}